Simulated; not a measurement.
{"step": "(Cp)* + O* → cyclo[CCHCHCHCH]* + OH*", "abbreviations": {"Cp": "cyclopentadienyl, C5H5"}, "face": "Co(0001)", "about": "Part of a network of reactions for the thermal atomic layer deposition of Co on itself. The slab was cut from the crystal at rev-vdW-DF2's lattice (a = 2.478, c = 4.003 Å), and is 6.0 Å thick, with its lowest 50% of atoms held. It's a magnet in rev-vdW-DF2, with up to 1.7 μB on an atom, and the learned potentials that proposed its structures take no spin. In rev-vdW-DF2's tests of this slab with Cl, CO and an adatom, a finer k-mesh than the energies' moved an energy of adsorption by up to 0.02 eV (1.2%), a wider cell (where the site was the same) by 0.01 eV (0.7%), and more held layers by 0.02 eV (0.9%), where the percentages are of those energies' mean size. r²SCAN+rVV10 makes the clean slab a stronger magnet than rev-vdW-DF2 does (1.80 μB an atom against 1.67), and can stand apart on it: counted from CH₄ and H₂, it puts a C atom 0.67 eV higher, against at most 0.13 on the pure metals without spin.", "method": "Plane-wave PAW DFT in our DFT code. rev-vdW-DF2 made the structures and vibrations, from starts that learned potentials proposed, and r²SCAN+rVV10, optB88-vdW and RPBE are single points on those structures. optB88-vdW is close kin to rev-vdW-DF2, so their agreement shows little, and RPBE has no dispersion, so it binds large fragments too weakly. A star marks what is adsorbed. Each fragment is alone in its cell on a clean face, where a film that grows is crowded and rough. Energies are electronic, with no zero-point energy unless they say so. The slab is Co64, with its lowest 32 atoms held, in a cell of 0.85 nm² by 22.5 Å, with a dipole correction. Its k-mesh is 2×2 shifted for structures and 3×3 shifted for energies, which are extrapolated from a Gaussian smearing of 0.2 eV. Each energy had a search for lower electronic states. rev-vdW-DF2's also tested for a magnet, and the other methods have spin only where it found one. Wavenumbers are with the slab held still, so by the reduced mass the stretch of a bond to one of its atoms is too low, by up to about half where that atom is much the lighter. Reactants and products are each at their lowest found, and apart, from runs that aren't among those timed here. Atoms count as bonded within 1.22 times the sum of their covalent radii plus 0.1 Å, and hollows of different stacking aren't told apart.", "search": "The learned potential PET-MAD began 18 scans and 40 guesses with the bonds half made, and refined the lowest, which it also tried at 24 other places. Another learned potential climbed from 32 copies of the lowest tops. DFT tried 4 of the lowest paths, and a lower one may exist. Moves between sites and conformers are taken to be faster than the step. One calculator jumped between all these structures, which is the likely cause of any warning on its trajectory's energy.", "known_errors": ["Against 15 barriers of small molecules on Ru, Rh, Ir and NiAl, derived from measurements (three are those of functionals that match molecular beams, one of them RPBE), the mean absolute error was 0.41 eV (46% of the mean size) in rev-vdW-DF2, 0.50 (55%) in r²SCAN+rVV10, 0.35 (39%) in optB88-vdW and 0.16 (18%) in RPBE. On average rev-vdW-DF2 put the 7 from the gas 0.56 eV (77%) too low, the 5 splittings on the surface 0.29 eV (31%) too low and the 3 recombinations 0.28 eV (22%) too high. In rev-vdW-DF2, 29 differences between them of over 0.2 eV (0.87 on average) were 58% off, and 86% had the right sign. So rev-vdW-DF2 missed our pass mark (0.2 eV and 25%, with differences under 50% off and 85% right in sign). RPBE met it. Trends between faces are barely tested. No measured case had a halogen, a precursor or a large ligand, or was on Mo or a silicide.", "A random 162 steps were searched again on PET-MAD alone, about three times as hard and from another seed. In rev-vdW-DF2 its top was over 0.1 eV lower (about 14% of a typical barrier) in 24, and that much higher in 11. Only 10 of the lower ones were converged saddles that lead to the products, and those were at most 0.5 eV lower.", "As a test of the program alone, VASP made r²SCAN+rVV10 single points on the same structures for 1099 steps of smaller fragments without spin. Its barriers differed from our DFT code's by a mean 0.004 eV (0.6% of their mean size), and by at most 0.03."], "outcome": "The top is a saddle that was converged on DFT's forces, with a negative curvature along its mode. DFT relaxations from its two sides gave the structures before and after it. Those could stop at 0.05 eV/Å, so either may be a shelf and no true minimum.", "top_above_the_reactants_eV": {"rev-vdW-DF2": 1.4, "r²SCAN+rVV10": 1.21, "optB88-vdW": 1.45, "RPBE": 1.43, "range": "0.24 eV, 17% of their mean size (0.24 eV without RPBE)"}, "reaction_energy_eV": {"rev-vdW-DF2": 0.93, "r²SCAN+rVV10": 0.81, "optB88-vdW": 0.95, "RPBE": 0.93, "range": "0.14 eV, 15% of their mean size (0.14 eV without RPBE)", "signs": "agree"}, "rates": {"about": "By transition-state theory, at kT/h over the highest in free energy of the top and the two sides, with no tunnelling, diffusion or count of equivalent paths. Where two fragments meet, a constant is per site, and is to be multiplied by both coverages. The adsorbate's atoms vibrate harmonically on a rigid slab, with imaginary modes and those under 50 cm⁻¹ raised to that, which understates the entropy of what is loosely bound.", "°C": [200, 300, 400], "forward": {"rev-vdW-DF2_zero_point_change_to_the_top_eV": -0.15, "rev-vdW-DF2_prefactor_over_the_top_at_300_°C_per_s": "6.9e+12", "log10_rate_constant_per_s": {"rev-vdW-DF2": [-0.5, 1.8, 3.5], "r²SCAN+rVV10": [1.5, 3.5, 5.0], "optB88-vdW": [-1.1, 1.4, 3.2], "RPBE": [-0.8, 1.6, 3.3], "range": [2.6, 2.1, 1.8], "range_without_RPBE": [2.6, 2.1, 1.8]}}, "backward": {"rev-vdW-DF2_zero_point_change_to_the_top_eV": -0.11, "rev-vdW-DF2_prefactor_over_the_top_at_300_°C_per_s": "4.1e+12", "log10_rate_constant_per_s": {"rev-vdW-DF2": [8.7, 9.4, 9.9], "r²SCAN+rVV10": [9.5, 10.0, 10.4], "optB88-vdW": [8.4, 9.1, 9.6], "RPBE": [8.5, 9.2, 9.7], "range": [1.1, 0.9, 0.8], "range_without_RPBE": [1.1, 0.9, 0.8]}}}, "in_rev-vdW-DF2": {"apart": {"(Cp)*": "C to 1 Co (×4); C to 2 Co", "O*": "O to 3 Co", "cyclo[CCHCHCHCH]*": "C to 3 Co; C to 1 Co (×4)", "OH*": "O to 3 Co"}, "along_the_path": {"before": {"eV_against_the_top_on_the_structures_mesh": -1.42, "parting_C9–H10_Å": 1.09, "forming_H10–O11_Å": 3.19, "bonded": "C to 1 Co (×5); O to 3 Co"}, "top": {"eV_against_the_top_on_the_structures_mesh": 0.0, "parting_C9–H10_Å": 1.54, "forming_H10–O11_Å": 1.16, "bonded": "C to 1 Co (×4); C to 3 Co; O to 3 Co"}, "after": {"eV_against_the_top_on_the_structures_mesh": -0.3, "parting_C9–H10_Å": 2.95, "forming_H10–O11_Å": 0.97, "bonded": "C to 1 Co (×4); C to 3 Co; O to 3 Co"}}, "at_the_top": {"bonds_to_the_slab_Å": {"C1–Co(s)": [2.0], "C3–Co(s)": [2.34], "C5–Co(s)": [2.13], "C7–Co(s)": [2.01], "C9–Co(s)": [2.13, 2.29, 2.36], "O11–Co(s)": [1.92, 1.93, 2.17]}, "own_bonds_Å": {"C1–C3": 1.46, "C3–C5": 1.44, "C5–C7": 1.47, "C1–C9": 1.47, "C7–C9": 1.47, "H10–O11": 1.16}, "bader_charge_e": -1.3, "bader_charges_e": {"C1": -0.14, "C3": -0.14, "C5": -0.14, "C7": -0.15, "C9": -0.38, "O11": -1.05}, "work_function_eV": {"clean": 5.21, "with_it": 4.54}, "d_band_centre_of_the_bonded_atoms_when_clean_eV": -1.39, "moment_of_the_cell_μB": {"clean": 106.89, "with_it": 105.99}, "largest_move_of_a_slab_atom_Å": 0.13, "wavenumbers_cm-1": "1122i 71 123 148 205 306 313 351 411 461 575 594 707 733 749 759 784 846 941 946 996 1017 1076 1160 1213 1233 1292 1326 1395 3051 3059 3071 3091", "structure_Å": "C1 0.00 0.00 1.98; H2 0.89 0.49 2.38; C3 -0.24 -1.43 2.11; H4 0.50 -2.14 2.49; C5 -1.66 -1.65 2.13; H6 -2.12 -2.50 2.63; C7 -2.31 -0.35 1.96; H8 -3.30 -0.13 2.39; C9 -1.28 0.68 1.76; H10 -1.97 2.05 1.85; O11 -2.69 2.85 1.41; Co(s) 0.07 -0.09 -0.02; Co(s) -1.20 -2.24 0.13; Co(s) -2.47 -0.12 -0.03; Co(s) -1.16 2.03 0.11; Co(s) -3.77 2.05 0.04; Co(s) -2.43 4.23 0.10"}}, "run_times": ["a search for a fragment's poses with the learned potential PET-MAD (74 atoms): 472 s on 16 vCPUs (Intel Xeon).", "a search for a step's saddles with the learned potential PET-MAD (75 atoms): 1,177 s on 16 vCPUs (Intel Xeon).", "rev-vdW-DF2 search for a saddle and its ends in our DFT code, with the learned potential PET-MAD choosing the steps, 2 runs (75 atoms): 806 to 2,444 s each on 16 vCPUs (AMD EPYC, Intel Xeon).", "rev-vdW-DF2 relaxation of a slab in our DFT code (64 atoms): 82 s on 16 vCPUs (Intel Xeon).", "rev-vdW-DF2 single point on a slab in our DFT code, with a search for lower electronic states, 3 runs (64 to 75 atoms): 138 to 294 s each on 16 vCPUs (Intel Xeon).", "r²SCAN+rVV10 single point on a slab in our DFT code, with a search for lower electronic states, 2 runs (64 to 75 atoms): 241 to 481 s each on 16 vCPUs (AMD EPYC, Intel Xeon).", "optB88-vdW single point on a slab in our DFT code, with a search for lower electronic states, 2 runs (64 to 75 atoms): 244 to 277 s each on 16 vCPUs (Intel Xeon).", "RPBE single point on a slab in our DFT code, with a search for lower electronic states, 2 runs (64 to 75 atoms): 124 to 157 s each on 16 vCPUs (AMD EPYC).", "searches for saddles and their ends with a learned potential, and not DFT (75 atoms): 14 s on one shared H100.", "rev-vdW-DF2 force constants of an adsorbate by finite differences in our DFT code, 2 runs (75 atoms): 570 to 1,305 s each on 16 vCPUs (AMD EPYC, Intel Xeon)."]}